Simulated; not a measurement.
{"formula": "Sr2Bi2O5", "space_group": "P2_1/m", "property": "refractive index and optical absorption", "method": {"name": "r²SCAN by independent particles, moved to HSE06's gap, without excitons, local fields, phonons or spin–orbit coupling", "program": "dft", "known_error": "In our tests on 54 crystals with direct gaps over 1.2 eV, it missed the refractive index measured below the gap by 3% on average, while Abbe numbers were about a quarter too high, and absorption near the edge was often only half the measured."}, "notes": ["If p, d or f levels of Bi form a band edge, spin–orbit coupling mixes them, which can brighten a weak or forbidden transition, though not one that parity forbids, and can shrink the spread between polarisations.", "The onsets share the error of HSE06's gap. In our tests on 150 semiconductors to which it gave 1 to 4 eV, HSE06 missed the measured gap by 0.3 eV on average, and was up to about 1 eV too narrow in ionic ones.", "Coordinates of k are in the reciprocal axes of the conventional cell."], "structure": {"cell": {"a": 7.433, "b": 6.186, "c": 7.666, "beta": 104.49}, "sites": [["Sr", "2e", 0.1058, 0.25, 0.1495], ["Sr", "2e", 0.1325, 0.25, 0.6579], ["Bi", "2e", 0.617, 0.25, 0.0364], ["Bi", "2e", 0.6333, 0.25, 0.5256], ["O", "2e", 0.5162, 0.25, 0.7518], ["O", "4f", 0.1719, 0.5106, 0.4091], ["O", "4f", 0.1865, 0.5106, 0.9276]], "relaxed_in": "r²SCAN", "starting_structure": "a calculated one from the Materials Project"}, "values": {"refractive_index_at_long_wavelengths": 2.06, "electronic_permittivity": 4.25, "refractive_index_at_589_nm": 2.15, "refractive_index_at_589_nm_by_polarisation": {"perpendicular to the bc plane": 2.09, "along b": 2.15, "along c": 2.22}, "birefringence_at_long_wavelengths": 0.066, "birefringence_at_589_nm": 0.129, "abbe_number": 14, "onset_of_direct_absorption_at_1_per_μm_eV": 3.37, "onset_above_band_gap_eV": 0.16, "onset_of_direct_absorption_at_10_per_μm_eV": 3.45, "direct_absorption_at_589_nm_per_μm": 0, "efficiency_of_an_ideal_solar_cell_0.5_μm_thick_by_direct_absorption_percent": 1.9}, "ground_state": {"method": "r²SCAN", "program": "dft", "energy_above_hull_meV_per_atom": 0, "magnetic_order": "none"}, "notes_on_the_results": {"notes": ["Every transition is moved up by 0.55 eV, which makes the least direct gap 3.28 eV, as in HSE06. The band gap in HSE06 is 3.21 eV, and without phonons nothing is absorbed between the two.", "The transition across r²SCAN's least direct gap, at a point near k = (0, 0.21, 0), is forbidden or nearly so: its Kane energy 2|p|²/m is under 0.01 eV. The first transition at that point whose mean Kane energy is 1 eV or more lies 0.11 eV higher.", "Some polarisation reaches 1 per μm at 3.35 eV, and at 4.06 eV all of them do, a spread of 0.71 eV. The first polarisation lies at 12° from c and the last along b, 90° apart.", "Up to 10 eV, the mean ε₂, smoothed, has peaks of 2.5 at 3.7 eV, 4.3 at 5.7 eV and 5.4 at 7.3 eV.", "The remaining notes are on the crystal's structure and ground state.", "Without spin–orbit coupling, a wide gap in r²SCAN of an oxide of Bi is typically within about 10% of the measured edge of absorption."]}, "run_times": {"this_property": ["HSE06 single point with band energies (18 atoms, 24 k-points, bands at 3 k-points): 20 s on 16 vCPUs (AMD EPYC).", "r²SCAN single point with independent-particle optics, 2 runs (18 atoms, 54 k-points): 23 s (1 k-point for the optics, 52 empty bands) and 18 min (87 empty bands) on 4 vCPUs (AMD EPYC).", "Together these used 80 vCPU-minutes."]}}